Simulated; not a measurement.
{"formula": "Ni5Cu3", "space_group": "Cmmm", "property": "electric field gradients and quadrupole couplings", "method": {"name": "r²SCAN", "program": "our DFT code", "known_error": "In our tests on 74 crystals, none a known magnet or with a U, 83 quadrupole couplings lay typically 10% from the measured ones, but small ones can be far off, and in four salts with nearly degenerate d orbitals Fe's Mössbauer splittings were mostly 1.6 to 3 times too large."}, "notes": ["The gradients are for atoms at rest. Vzz is the tensor's principal value of largest size. A coupling is the size of eQVzz/h, for the isotope's tabulated quadrupole moment Q (Stone, IAEA, INDC(NDS)-0833, 2021). A site's number counts its element's sites in the structure's order.", "The gradients are those of the magnetic state, whose order, uneven filling of the orbitals or slight distortion can give a site a gradient or an asymmetry that the structure's symmetry forbids. Where it makes a site's atoms differ, the largest is given. An NQR line leaves out the hyperfine field of that order, which would split it.", "The remaining notes are on the crystal's structure and ground state.", "r²SCAN can give a metal moments that are too large, or that the real one lacks, and can choose the wrong order."], "caution": "Some of these results are doubtful; see the notes after them.", "structure": {"cell": {"a": 7.028, "b": 7.037, "c": 3.496}, "sites": [["Ni", "2a", 0, 0, 0], ["Ni", "4e", 0.25, 0.25, 0], ["Ni", "4j", 0, 0.2445, 0.5], ["Cu", "2b", 0.5, 0, 0], ["Cu", "4h", 0.2518, 0, 0.5]], "relaxed_in": "r²SCAN", "starting_structure": "a calculated one from the Alexandria database"}, "values": {"sites": {"Ni1": {"Vzz_1e21_V_per_m2": -1.3, "asymmetry": 0.0, "isotope": "61Ni", "quadrupole_coupling_size_MHz": 5.08, "highest_NQR_line_MHz": 2.54}, "Ni2": {"Vzz_1e21_V_per_m2": 2.18, "asymmetry": 0.25, "isotope": "61Ni", "quadrupole_coupling_size_MHz": 8.56, "highest_NQR_line_MHz": 4.32}, "Ni3": {"Vzz_1e21_V_per_m2": 1.77, "asymmetry": 0.51, "isotope": "61Ni", "quadrupole_coupling_size_MHz": 6.93, "highest_NQR_line_MHz": 3.61}, "Cu1": {"Vzz_1e21_V_per_m2": -0.37, "asymmetry": 0.93, "Vzz_axis": "along a", "isotope": "63Cu", "quadrupole_coupling_size_MHz": 1.96, "highest_NQR_line_MHz": 1.11}, "Cu2": {"Vzz_1e21_V_per_m2": -0.54, "asymmetry": 0.19, "Vzz_axis": "along b", "isotope": "63Cu", "quadrupole_coupling_size_MHz": 2.85, "highest_NQR_line_MHz": 1.43}}}, "ground_state": {"method": "r²SCAN", "program": "our DFT code", "energy_above_hull_meV_per_atom": 63, "magnetic_order": "ferromagnetic"}, "notes_on_the_results": {"notes": ["By Löwdin's projections, Cu1's d orbitals hold 9.75 electrons, and dxy + dx²−y² − (dxz + dyz)/2 − dz² is −0.01, with z along the axis of Vzz; Cu2's d orbitals hold 9.75 electrons, and dxy + dx²−y² − (dxz + dyz)/2 − dz² is 0.00, with z along the axis of Vzz. These counts move charge from anions to cations, so they compare only between sites with like neighbours, and to about 0.03 electron. A positive imbalance makes Vzz more positive, but uneven p orbitals, which aren't counted, often outweigh it.", "The gradient at Ni1, Ni2 and Ni3 is less sure than the known error says. In our repeats of gradients over 0.3 × 10²¹ V/m² that passed our other checks, our DFT code's and VASP's sizes differed by over a quarter at 17 of 48 sites of Ni and 12 of 44 of Ir, against 4% of all others.", "At Ni1, Ni2 and Ni3, a coarser mesh of k-points may change the gradient by up to a quarter, or by 0.04 × 10²¹ V/m² where it is small.", "Where the asymmetry is near 1, Vzz's sign and axis say little.", "The remaining notes are on the crystal's structure and ground state.", "Another structure of this formula, one from Alexandria in space group R-3m, lies 14 meV per atom below the crystal."]}, "run_times": {"this_property": ["Our DFT code, r²SCAN single point with electric field gradients, 2 runs (8 atoms, spin-polarised): 34 s (2,156 k-points) and 4.4 min (4,608 k-points) on 16 vCPUs.", "Our DFT code, r²SCAN single point (8 atoms, 1,008 k-points, spin-polarised): 22 s on 16 vCPUs (AMD EPYC).", "Together these used 86 vCPU-minutes."]}}